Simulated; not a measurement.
{"material": "amorphous Al₀.₆Sr₀.₄O₁.₃ on InAs", "family": "amorphous insulators on silicon, germanium and other cubic channels", "design": {"channel": "InAs", "host": "Al", "guest": "Sr", "share": 0.4, "nitrogen": 0}, "what": "one periodic stack of amorphous Al₀.₆Sr₀.₄O₁.₃ and InAs(001), with two interfaces", "formula": "Al44In48Sr29As40O107", "method": "A stack is periodic, with two abrupt interfaces on InAs(001), and has no native oxide, interlayer, hydrogen or fixed charge. Both of the channel's faces end in In. The insulator has just enough extra anions to take the electrons of the faces' cut bonds. The insulator was melted and quenched between the faces by the learned potential PET-MAD, with every mass set to 25 u, under restraints that keep the channel whole, its back bonds free of anions, the anions apart and the film unpolarised. Then r²SCAN relaxed it for up to about eight steps at one k-point, with the channel's inner planes held, and lined up the two sides by the potentials at their atoms. The insulator's edges are medians over 6 cells of the glass alone, which PET-MAD quenched and r²SCAN relaxed. They are from PBE0 with 1/ε∞ of exact exchange, in one snapshot of PET-MAD's zero-point and 300 K vibrations. The channel's edges are HSE06's at r²SCAN's lattice, with the valence edge raised as spin–orbit coupling raises r²SCAN's. The code is our DFT code, but for the channel's lattice and spin–orbit shift and the glass's ε∞, which are VASP's.", "check_against_measurements": {"summary": "This method failed its check, against internal photoemission from one group on 12 channels and photoemission from seven groups on silicon. Between channels, a change in the insulator's conduction edge over the channel's valence edge was 0.68 eV off (root mean square), where 0.5 was allowed and predicting no change gives 0.70. A change of insulator was 0.69 eV off for electrons, against 0.64, and 0.87 for holes, against 0.92. Without silica, both were about twice as far off as predicting no change. Against internal photoemission, the conduction edges of insulators other than silica lay 0.5 eV too low on silicon, on average, and 0.5 eV too high on germanium. Barriers for holes were 0.7 eV too high on average, and Al₂O₃'s and HfO₂'s on silicon 0.9 to 2.3 eV too high. Nine of the alloy channels weren't compared, SiGe among them. The channel's gap, which the barrier for electrons subtracts, is unchecked, as are the density, the permittivity and the bonds.", "properties": {}}, "caveats": ["The potential feels no long-range field, and it sets where the ions near the interface end up, and so the interface's dipole. Melting eight pairs again in r²SCAN moved their mean barriers by up to 0.7 eV, and the standard errors leave that out.", "A stack has a gap if r²SCAN gives it over 0.3 eV at its one k-point. The others are averaged in, and the mean is unsound if they are the majority.", "By our own rule, a cell is partly crystallised if its cations' strongest Bragg peak is over half a perfect crystal's. Glassy ones have 0.15 to 0.4 of it, and some lie between.", "The hybrid's gaps of these glasses can miss those of real films by about 2 eV either way. Silica's is 9.9 eV against a measured 8.9 (Afanas'ev and Stesmans, 2000)."], "against_photoemission": "This very pair wasn't compared. In the check's Al₂O₃ on InAs, the insulator's conduction edge over the channel's valence edge is 0.26 eV above one group's measured value, and the barrier for holes is 0.80 eV above what follows from that group's gap of the insulator. This design may miss by another amount.", "this_stack": {"electron_barrier_ev": 3.312, "hole_barrier_ev": 2.609, "r2scan_gap_at_one_k_point_ev": 1.14}, "mean_of_all_stacks": {"electron_barrier_ev": 3.319, "hole_barrier_ev": 2.602, "percent_with_a_gap": 100.0}, "partly_crystallised": false, "strongest_bragg_peak_of_the_cations": 0.176, "mean_atom_of_the_channel_faces": {"bonds_to_insulator_anions": 2.312, "bonds_to_insulator_cations": 0.312, "bonds_along_the_face": 0.0, "share_with_under_four_bonds": 0.062}, "largest_force_left_ev_angstrom": 0.059, "quench_ps": 13.8, "structure_from_learned_potential": {"lattice_angstrom": [[12.219, 0.0, 0.0], [0.0, 12.219, 0.0], [0.0, 0.0, 35.174]], "sites_fractional": [["In", 0.9966, 0.0275, 0.4474], ["In", 0.2338, 0.2537, 0.422], ["In", 0.9862, 0.5159, 0.4462], ["In", 0.2277, 0.7158, 0.4393], ["In", 0.5617, 0.0424, 0.4461], ["In", 0.7839, 0.29, 0.4219], ["In", 0.5286, 0.5217, 0.4358], ["In", 0.7536, 0.7165, 0.4349], ["As", 0.1143, 0.4003, 0.391], ["As", 0.3902, 0.1249, 0.3946], ["As", 0.1236, 0.8797, 0.3986], ["As", 0.3783, 0.6255, 0.3948], ["As", 0.6294, 0.3935, 0.3865], ["As", 0.887, 0.1268, 0.3896], ["As", 0.638, 0.8826, 0.3984], ["As", 0.8883, 0.6233, 0.3872], ["In", 0.0073, 0.2573, 0.3471], ["In", 0.2514, 0.9963, 0.3497], ["In", 0.0092, 0.7617, 0.348], ["In", 0.2545, 0.5046, 0.3475], ["In", 0.503, 0.2543, 0.3474], ["In", 0.7548, 0.0036, 0.3484], ["In", 0.5033, 0.7583, 0.3507], ["In", 0.7589, 0.509, 0.3439], ["As", 0.125, 0.125, 0.304], ["As", 0.375, 0.375, 0.304], ["As", 0.125, 0.625, 0.304], ["As", 0.375, 0.875, 0.304], ["As", 0.625, 0.125, 0.304], ["As", 0.875, 0.375, 0.304], ["As", 0.625, 0.625, 0.304], ["As", 0.875, 0.875, 0.304], ["In", 0.0, 0.0, 0.2605], ["In", 0.25, 0.25, 0.2605], ["In", 0.0, 0.5, 0.2605], ["In", 0.25, 0.75, 0.2605], ["In", 0.5, 0.0, 0.2605], ["In", 0.75, 0.25, 0.2605], ["In", 0.5, 0.5, 0.2605], ["In", 0.75, 0.75, 0.2605], ["As", 0.125, 0.375, 0.2171], ["As", 0.375, 0.125, 0.2171], ["As", 0.125, 0.875, 0.2171], ["As", 0.375, 0.625, 0.2171], ["As", 0.625, 0.375, 0.2171], ["As", 0.875, 0.125, 0.2171], ["As", 0.625, 0.875, 0.2171], ["As", 0.875, 0.625, 0.2171], ["In", 0.0, 0.25, 0.1737], ["In", 0.25, 0.0, 0.1737], ["In", 0.0, 0.75, 0.1737], ["In", 0.25, 0.5, 0.1737], ["In", 0.5, 0.25, 0.1737], ["In", 0.75, 0.0, 0.1737], ["In", 0.5, 0.75, 0.1737], ["In", 0.75, 0.5, 0.1737], ["As", 0.125, 0.125, 0.1303], ["As", 0.375, 0.375, 0.1303], ["As", 0.125, 0.625, 0.1303], ["As", 0.375, 0.875, 0.1303], ["As", 0.625, 0.125, 0.1303], ["As", 0.875, 0.375, 0.1303], ["As", 0.625, 0.625, 0.1303], ["As", 0.875, 0.875, 0.1303], ["In", 0.9961, 0.002, 0.0863], ["In", 0.2372, 0.263, 0.0881], ["In", 0.995, 0.5057, 0.0887], ["In", 0.2509, 0.7512, 0.0877], ["In", 0.5015, 0.9941, 0.0853], ["In", 0.7489, 0.2526, 0.0882], ["In", 0.4903, 0.5087, 0.0873], ["In", 0.7412, 0.7591, 0.0847], ["As", 0.0936, 0.3677, 0.0445], ["As", 0.3691, 0.1347, 0.0509], ["As", 0.1435, 0.892, 0.0457], ["As", 0.3395, 0.6043, 0.0404], ["As", 0.6367, 0.3988, 0.0476], ["As", 0.8629, 0.1247, 0.0431], ["As", 0.6056, 0.86, 0.0334], ["As", 0.8863, 0.6417, 0.0441], ["In", 0.9736, 0.2451, 0.9934], ["In", 0.2322, 0.0498, 0.0007], ["In", 0.0433, 0.7466, 0.0058], ["In", 0.1797, 0.4949, 0.9943], ["In", 0.509, 0.2603, 0.0175], ["In", 0.7147, 0.0318, 0.0001], ["In", 0.4461, 0.7082, 0.9885], ["In", 0.7856, 0.4945, 0.0031], ["O", 0.7811, 0.1331, 0.8848], ["O", 0.8995, 0.5406, 0.5627], ["Al", 0.9135, 0.4379, 0.7463], ["O", 0.4755, 0.0877, 0.8282], ["Al", 0.3303, 0.9294, 0.9338], ["Sr", 0.5842, 0.3431, 0.5829], ["O", 0.8136, 0.4567, 0.7811], ["O", 0.9165, 0.7667, 0.7596], ["Al", 0.0126, 0.6302, 0.5665], ["Sr", 0.7042, 0.8233, 0.7685], ["Sr", 0.6756, 0.1334, 0.8219], ["O", 0.0685, 0.0088, 0.6931], ["O", 0.9869, 0.9949, 0.905], ["Al", 0.5911, 0.7964, 0.594], ["O", 0.9754, 0.8336, 0.962], ["O", 0.5376, 0.7141, 0.7783], ["O", 0.3928, 0.9054, 0.7906], ["Al", 0.9252, 0.0446, 0.694], ["Al", 0.0803, 0.6584, 0.9149], ["Al", 0.4632, 0.4002, 0.9356], ["Sr", 0.1758, 0.8247, 0.5362], ["Al", 0.2703, 0.6688, 0.779], ["O", 0.5479, 0.045, 0.6739], ["O", 0.3229, 0.1972, 0.8767], ["O", 0.9388, 0.1966, 0.9368], ["Al", 0.8706, 0.666, 0.7268], ["Al", 0.3578, 0.8908, 0.627], ["O", 0.959, 0.5492, 0.7211], ["Al", 0.3472, 0.7253, 0.6857], ["O", 0.2989, 0.8056, 0.4825], ["O", 0.3265, 0.3271, 0.7373], ["O", 0.1056, 0.1746, 0.4537], ["O", 0.1895, 0.3945, 0.9479], ["O", 0.7284, 0.7971, 0.9008], ["Sr", 0.0656, 0.2871, 0.6025], ["Sr", 0.4955, 0.8024, 0.4956], ["Sr", 0.8331, 0.5829, 0.6317], ["Al", 0.8804, 0.3645, 0.8109], ["Sr", 0.232, 0.9273, 0.7363], ["O", 0.875, 0.3876, 0.4574], ["O", 0.9909, 0.7498, 0.5378], ["Al", 0.3912, 0.0501, 0.7901], ["Al", 0.137, 0.1326, 0.6799], ["Al", 0.0408, 0.05, 0.5363], ["O", 0.0722, 0.2583, 0.6906], ["O", 0.1077, 0.6323, 0.9662], ["Al", 0.5637, 0.8544, 0.6799], ["O", 0.496, 0.721, 0.693], ["O", 0.4553, 0.0008, 0.4888], ["Al", 0.0178, 0.7497, 0.7934], ["Sr", 0.1425, 0.191, 0.9172], ["O", 0.0791, 0.3971, 0.5033], ["Al", 0.1703, 0.5061, 0.5132], ["Al", 0.4684, 0.1259, 0.6425], ["O", 0.8684, 0.3759, 0.976], ["O", 0.4922, 0.8397, 0.6324], ["Al", 0.7404, 0.1455, 0.495], ["O", 0.1512, 0.1251, 0.6316], ["O", 0.4151, 0.2288, 0.6721], ["O", 0.7048, 0.2241, 0.5338], ["O", 0.2677, 0.2687, 0.4839], ["O", 0.4381, 0.2782, 0.9608], ["Sr", 0.3411, 0.6298, 0.5893], ["Al", 0.6565, 0.7131, 0.8699], ["O", 0.296, 0.4362, 0.533], ["Al", 0.3003, 0.3732, 0.5832], ["Al", 0.9325, 0.2868, 0.6781], ["O", 0.9406, 0.3934, 0.6445], ["O", 0.7509, 0.9527, 0.8216], ["O", 0.7792, 0.8119, 0.5172], ["Sr", 0.8685, 0.3758, 0.5248], ["O", 0.6935, 0.8556, 0.6606], ["O", 0.9006, 0.9362, 0.6444], ["Al", 0.2416, 0.1021, 0.5944], ["O", 0.8796, 0.722, 0.6806], ["O", 0.9038, 0.8804, 0.4672], ["Sr", 0.3635, 0.4261, 0.6694], ["Al", 0.3656, 0.1992, 0.718], ["O", 0.7584, 0.6447, 0.8427], ["O", 0.6495, 0.9252, 0.582], ["O", 0.5046, 0.7345, 0.5585], ["O", 0.7826, 0.9937, 0.9478], ["O", 0.8685, 0.098, 0.4826], ["Al", 0.8268, 0.8533, 0.6772], ["O", 0.1918, 0.9512, 0.9489], ["O", 0.3711, 0.4218, 0.8966], ["O", 0.9451, 0.6281, 0.8992], ["O", 0.1459, 0.5839, 0.4695], ["O", 0.8564, 0.3273, 0.7196], ["O", 0.6138, 0.65, 0.4633], ["O", 0.549, 0.7947, 0.8497], ["O", 0.6541, 0.2215, 0.4626], ["Al", 0.4113, 0.0873, 0.8727], ["Al", 0.9064, 0.7634, 0.4983], ["O", 0.9829, 0.6411, 0.8242], ["Sr", 0.0917, 0.884, 0.6347], ["Sr", 0.6515, 0.9668, 0.8865], ["Sr", 0.1279, 0.223, 0.7603], ["O", 0.8235, 0.2385, 0.7973], ["Al", 0.3773, 0.3418, 0.5043], ["O", 0.9336, 0.1282, 0.7391], ["Al", 0.5765, 0.056, 0.7238], ["Sr", 0.6515, 0.5446, 0.7887], ["O", 0.1881, 0.5803, 0.8932], ["O", 0.255, 0.5269, 0.7772], ["O", 0.6836, 0.012, 0.4955], ["Al", 0.6058, 0.5464, 0.9346], ["Sr", 0.839, 0.8398, 0.5844], ["O", 0.6981, 0.695, 0.5977], ["Al", 0.2248, 0.4475, 0.9049], ["O", 0.2705, 0.8203, 0.5971], ["O", 0.7037, 0.5972, 0.9651], ["Sr", 0.7964, 0.3253, 0.9129], ["O", 0.4511, 0.1093, 0.7463], ["O", 0.3405, 0.7106, 0.8215], ["O", 0.2464, 0.123, 0.7114], ["O", 0.3003, 0.8583, 0.6735], ["O", 0.4809, 0.3978, 0.4736], ["Al", 0.1195, 0.2575, 0.496], ["O", 0.8779, 0.1577, 0.6649], ["O", 0.3639, 0.0381, 0.6166], ["O", 0.1531, 0.0134, 0.568], ["O", 0.3778, 0.0419, 0.9616], ["O", 0.0151, 0.6771, 0.6141], ["Al", 0.4789, 0.6578, 0.7381], ["O", 0.0966, 0.9837, 0.4957], ["O", 0.2926, 0.616, 0.6612], ["O", 0.0235, 0.8752, 0.8183], ["O", 0.1888, 0.3628, 0.8661], ["O", 0.4672, 0.5452, 0.9547], ["O", 0.2747, 0.2324, 0.5767], ["Al", 0.8851, 0.5815, 0.8557], ["Al", 0.0667, 0.9006, 0.9312], ["Sr", 0.7189, 0.0515, 0.6329], ["O", 0.9109, 0.987, 0.5445], ["O", 0.4206, 0.4304, 0.6021], ["O", 0.0485, 0.1964, 0.5345], ["O", 0.469, 0.5148, 0.7468], ["Al", 0.8147, 0.2074, 0.747], ["O", 0.1486, 0.5971, 0.5509], ["Al", 0.4592, 0.7919, 0.8106], ["Sr", 0.3889, 0.6621, 0.8891], ["Sr", 0.0915, 0.5416, 0.6596], ["O", 0.8862, 0.4324, 0.855], ["O", 0.389, 0.7991, 0.9434], ["Al", 0.8225, 0.954, 0.5034], ["Sr", 0.2113, 0.8911, 0.8369], ["O", 0.5801, 0.6126, 0.8923], ["O", 0.126, 0.166, 0.9834], ["O", 0.5629, 0.1683, 0.6091], ["O", 0.6648, 0.4306, 0.5229], ["Sr", 0.1149, 0.4972, 0.8235], ["Sr", 0.5454, 0.0681, 0.5489], ["Al", 0.364, 0.4325, 0.7701], ["Sr", 0.9047, 0.9793, 0.7812], ["O", 0.7338, 0.6452, 0.7391], ["Sr", 0.2717, 0.0077, 0.4667], ["O", 0.3424, 0.9633, 0.8853], ["O", 0.5195, 0.1067, 0.905], ["Sr", 0.9056, 0.8302, 0.8692], ["Sr", 0.701, 0.6219, 0.5317], ["O", 0.5759, 0.9123, 0.7272], ["O", 0.3376, 0.7085, 0.7366], ["O", 0.0049, 0.3755, 0.7824], ["O", 0.5891, 0.1373, 0.9844], ["Sr", 0.787, 0.7805, 0.9624], ["Al", 0.4814, 0.1384, 0.9506], ["Al", 0.8726, 0.0787, 0.9189], ["O", 0.2022, 0.4211, 0.6162], ["O", 0.687, 0.1365, 0.7427], ["Al", 0.3304, 0.327, 0.857], ["O", 0.1537, 0.748, 0.7776], ["O", 0.1067, 0.795, 0.8995], ["O", 0.3858, 0.3711, 0.8146], ["O", 0.8755, 0.6399, 0.4755], ["O", 0.4829, 0.2696, 0.5281], ["Al", 0.5981, 0.3208, 0.5002], ["O", 0.8372, 0.9449, 0.7155], ["O", 0.2477, 0.0679, 0.7904], ["O", 0.6058, 0.404, 0.9263]]}, "structure_after_r2scan": {"lattice_angstrom": [[12.219, 0.0, 0.0], [0.0, 12.219, 0.0], [0.0, 0.0, 35.174]], "sites_fractional": [["In", 0.9967, 0.0145, 0.4433], ["In", 0.2361, 0.24, 0.4205], ["In", 0.9879, 0.5086, 0.4463], ["In", 0.2254, 0.7129, 0.4391], ["In", 0.5632, 0.0166, 0.4464], ["In", 0.7856, 0.2847, 0.4225], ["In", 0.5293, 0.5224, 0.4325], ["In", 0.7612, 0.7178, 0.4351], ["As", 0.1184, 0.3927, 0.3917], ["As", 0.3934, 0.1137, 0.395], ["As", 0.1233, 0.8733, 0.3971], ["As", 0.3762, 0.6256, 0.3935], ["As", 0.6306, 0.3871, 0.3865], ["As", 0.8867, 0.1245, 0.3886], ["As", 0.6418, 0.8744, 0.3963], ["As", 0.8904, 0.6187, 0.3872], ["In", 0.0069, 0.2565, 0.347], ["In", 0.2509, 0.9935, 0.3503], ["In", 0.0068, 0.7583, 0.3478], ["In", 0.2527, 0.5017, 0.3476], ["In", 0.4998, 0.2503, 0.3481], ["In", 0.754, 0.0032, 0.3479], ["In", 0.5024, 0.7568, 0.3502], ["In", 0.7578, 0.5076, 0.3445], ["As", 0.125, 0.125, 0.304], ["As", 0.375, 0.375, 0.304], ["As", 0.125, 0.625, 0.304], ["As", 0.375, 0.875, 0.304], ["As", 0.625, 0.125, 0.304], ["As", 0.875, 0.375, 0.304], ["As", 0.625, 0.625, 0.304], ["As", 0.875, 0.875, 0.304], ["In", 0.0, 0.0, 0.2605], ["In", 0.25, 0.25, 0.2605], ["In", 0.0, 0.5, 0.2605], ["In", 0.25, 0.75, 0.2605], ["In", 0.5, 0.0, 0.2605], ["In", 0.75, 0.25, 0.2605], ["In", 0.5, 0.5, 0.2605], ["In", 0.75, 0.75, 0.2605], ["As", 0.125, 0.375, 0.2171], ["As", 0.375, 0.125, 0.2171], ["As", 0.125, 0.875, 0.2171], ["As", 0.375, 0.625, 0.2171], ["As", 0.625, 0.375, 0.2171], ["As", 0.875, 0.125, 0.2171], ["As", 0.625, 0.875, 0.2171], ["As", 0.875, 0.625, 0.2171], ["In", 0.0, 0.25, 0.1737], ["In", 0.25, 0.0, 0.1737], ["In", 0.0, 0.75, 0.1737], ["In", 0.25, 0.5, 0.1737], ["In", 0.5, 0.25, 0.1737], ["In", 0.75, 0.0, 0.1737], ["In", 0.5, 0.75, 0.1737], ["In", 0.75, 0.5, 0.1737], ["As", 0.125, 0.125, 0.1303], ["As", 0.375, 0.375, 0.1303], ["As", 0.125, 0.625, 0.1303], ["As", 0.375, 0.875, 0.1303], ["As", 0.625, 0.125, 0.1303], ["As", 0.875, 0.375, 0.1303], ["As", 0.625, 0.625, 0.1303], ["As", 0.875, 0.875, 0.1303], ["In", 0.999, 0.9979, 0.0856], ["In", 0.2421, 0.258, 0.0875], ["In", 0.9993, 0.501, 0.0879], ["In", 0.2547, 0.7467, 0.0868], ["In", 0.5035, 0.9909, 0.0847], ["In", 0.752, 0.2484, 0.0874], ["In", 0.494, 0.5045, 0.0864], ["In", 0.7428, 0.7562, 0.0838], ["As", 0.0917, 0.3552, 0.0445], ["As", 0.3676, 0.126, 0.0492], ["As", 0.1425, 0.8829, 0.0441], ["As", 0.336, 0.5908, 0.0403], ["As", 0.6363, 0.3895, 0.0459], ["As", 0.8626, 0.1162, 0.0422], ["As", 0.6032, 0.8514, 0.0333], ["As", 0.8857, 0.6325, 0.0431], ["In", 0.9729, 0.2314, 0.9908], ["In", 0.2314, 0.0365, 0.9984], ["In", 0.0436, 0.7337, 0.0039], ["In", 0.1722, 0.4789, 0.9921], ["In", 0.5104, 0.2479, 0.0154], ["In", 0.7145, 0.0177, 0.9994], ["In", 0.4406, 0.6878, 0.9868], ["In", 0.7873, 0.482, 0.0016], ["O", 0.7781, 0.1119, 0.8827], ["O", 0.8987, 0.5242, 0.5605], ["Al", 0.9105, 0.4089, 0.7431], ["O", 0.476, 0.0637, 0.8266], ["Al", 0.3275, 0.9108, 0.9322], ["Sr", 0.5953, 0.3236, 0.5794], ["O", 0.8087, 0.4228, 0.7775], ["O", 0.9165, 0.7395, 0.7573], ["Al", 0.0122, 0.6122, 0.5648], ["Sr", 0.703, 0.8004, 0.7657], ["Sr", 0.6788, 0.1071, 0.8189], ["O", 0.0702, 0.979, 0.6903], ["O", 0.9834, 0.9757, 0.9026], ["Al", 0.5902, 0.7748, 0.592], ["O", 0.9742, 0.8178, 0.96], ["O", 0.5378, 0.6886, 0.7757], ["O", 0.3951, 0.882, 0.7882], ["Al", 0.9259, 0.0144, 0.6901], ["Al", 0.0797, 0.6392, 0.9125], ["Al", 0.4611, 0.3816, 0.9337], ["Sr", 0.1751, 0.8068, 0.5356], ["Al", 0.2708, 0.6416, 0.777], ["O", 0.5557, 0.0388, 0.6717], ["O", 0.3207, 0.1739, 0.8753], ["O", 0.9347, 0.1778, 0.935], ["Al", 0.8705, 0.6397, 0.7243], ["Al", 0.3581, 0.8709, 0.6265], ["O", 0.9549, 0.5207, 0.718], ["Al", 0.3481, 0.6987, 0.6842], ["O", 0.2972, 0.7959, 0.4829], ["O", 0.3242, 0.2994, 0.736], ["O", 0.1082, 0.1619, 0.4521], ["O", 0.1829, 0.3778, 0.9461], ["O", 0.7283, 0.777, 0.8986], ["Sr", 0.0715, 0.2582, 0.6013], ["Sr", 0.4906, 0.7814, 0.4956], ["Sr", 0.8325, 0.5619, 0.6285], ["Al", 0.8807, 0.3364, 0.808], ["Sr", 0.2362, 0.9044, 0.7346], ["O", 0.8798, 0.38, 0.457], ["O", 0.9891, 0.7347, 0.5377], ["Al", 0.3928, 0.0268, 0.7881], ["Al", 0.14, 0.0993, 0.6746], ["Al", 0.0454, 0.035, 0.5313], ["O", 0.0734, 0.2262, 0.6833], ["O", 0.1063, 0.6178, 0.9641], ["Al", 0.5659, 0.8158, 0.6776], ["O", 0.4974, 0.6861, 0.6905], ["O", 0.4602, 0.98, 0.4897], ["Al", 0.0184, 0.723, 0.7909], ["Sr", 0.1379, 0.1734, 0.9146], ["O", 0.0824, 0.3853, 0.5011], ["Al", 0.1728, 0.4935, 0.5118], ["Al", 0.4706, 0.1102, 0.6402], ["O", 0.8693, 0.3635, 0.9737], ["O", 0.4913, 0.8138, 0.6314], ["Al", 0.7479, 0.1383, 0.497], ["O", 0.1539, 0.0865, 0.6261], ["O", 0.4109, 0.2092, 0.6696], ["O", 0.7321, 0.1969, 0.541], ["O", 0.2704, 0.2532, 0.4827], ["O", 0.4364, 0.26, 0.9591], ["Sr", 0.3415, 0.6106, 0.5883], ["Al", 0.6565, 0.6913, 0.8682], ["O", 0.2976, 0.422, 0.532], ["Al", 0.3057, 0.3541, 0.582], ["Al", 0.9318, 0.2571, 0.674], ["O", 0.9376, 0.3646, 0.6407], ["O", 0.7553, 0.9253, 0.8199], ["O", 0.78, 0.8021, 0.5152], ["Sr", 0.8715, 0.3554, 0.5248], ["O", 0.694, 0.8248, 0.6575], ["O", 0.9022, 0.9108, 0.6433], ["Al", 0.2519, 0.0795, 0.5903], ["O", 0.884, 0.6978, 0.6784], ["O", 0.8976, 0.863, 0.4629], ["Sr", 0.3682, 0.4045, 0.6674], ["Al", 0.3651, 0.1737, 0.7153], ["O", 0.7574, 0.6189, 0.8417], ["O", 0.6468, 0.9044, 0.5804], ["O", 0.4997, 0.7141, 0.5581], ["O", 0.78, 0.9768, 0.9469], ["O", 0.8715, 0.0836, 0.4805], ["Al", 0.8259, 0.8269, 0.6749], ["O", 0.1889, 0.935, 0.9465], ["O", 0.3682, 0.4004, 0.895], ["O", 0.946, 0.606, 0.8966], ["O", 0.1485, 0.5752, 0.4687], ["O", 0.8584, 0.2966, 0.7162], ["O", 0.6185, 0.6446, 0.4611], ["O", 0.5499, 0.7715, 0.8468], ["O", 0.6682, 0.225, 0.4658], ["Al", 0.4104, 0.0652, 0.8711], ["Al", 0.9083, 0.7526, 0.4975], ["O", 0.9818, 0.614, 0.821], ["Sr", 0.0902, 0.8322, 0.6392], ["Sr", 0.6495, 0.9461, 0.8848], ["Sr", 0.1267, 0.1944, 0.7556], ["O", 0.8301, 0.2074, 0.7946], ["Al", 0.378, 0.3313, 0.5023], ["O", 0.9373, 0.0993, 0.7354], ["Al", 0.5779, 0.0313, 0.7208], ["Sr", 0.654, 0.5217, 0.7872], ["O", 0.1877, 0.561, 0.891], ["O", 0.2564, 0.5, 0.7759], ["O", 0.6867, 0.0053, 0.4935], ["Al", 0.6032, 0.5283, 0.9338], ["Sr", 0.8367, 0.8269, 0.5821], ["O", 0.6996, 0.6755, 0.5941], ["Al", 0.2222, 0.4278, 0.903], ["O", 0.265, 0.8047, 0.5973], ["O", 0.7007, 0.5819, 0.964], ["Sr", 0.7933, 0.3049, 0.9111], ["O", 0.4519, 0.084, 0.7438], ["O", 0.3408, 0.6872, 0.8191], ["O", 0.2476, 0.0954, 0.7073], ["O", 0.3039, 0.8329, 0.6729], ["O", 0.4758, 0.3975, 0.4707], ["Al", 0.1204, 0.2468, 0.4938], ["O", 0.8758, 0.1286, 0.662], ["O", 0.3706, 0.0165, 0.6149], ["O", 0.1811, 0.0073, 0.554], ["O", 0.3765, 0.0222, 0.9605], ["O", 0.0165, 0.6513, 0.6131], ["Al", 0.4795, 0.6272, 0.7364], ["O", 0.0882, 0.9618, 0.4906], ["O", 0.289, 0.5934, 0.6591], ["O", 0.0258, 0.8485, 0.8154], ["O", 0.1865, 0.3403, 0.865], ["O", 0.4635, 0.5247, 0.9533], ["O", 0.2843, 0.2133, 0.5757], ["Al", 0.8858, 0.5576, 0.8537], ["Al", 0.0649, 0.8825, 0.9286], ["Sr", 0.7177, 0.0341, 0.6304], ["O", 0.9179, 0.9701, 0.5418], ["O", 0.4261, 0.4119, 0.6003], ["O", 0.0512, 0.1817, 0.5316], ["O", 0.4695, 0.4853, 0.7454], ["Al", 0.8183, 0.1773, 0.7443], ["O", 0.1488, 0.5823, 0.5496], ["Al", 0.4598, 0.7674, 0.8078], ["Sr", 0.3869, 0.6436, 0.8872], ["Sr", 0.0912, 0.5107, 0.6569], ["O", 0.8872, 0.408, 0.8517], ["O", 0.3856, 0.7797, 0.9418], ["Al", 0.8254, 0.9438, 0.5005], ["Sr", 0.2121, 0.866, 0.8347], ["O", 0.5776, 0.5956, 0.8918], ["O", 0.125, 0.1532, 0.9813], ["O", 0.5631, 0.1528, 0.6063], ["O", 0.67, 0.4145, 0.5198], ["Sr", 0.1129, 0.4697, 0.8207], ["Sr", 0.5544, 0.0522, 0.5475], ["Al", 0.3638, 0.404, 0.7686], ["Sr", 0.9076, 0.9522, 0.7782], ["O", 0.7333, 0.6213, 0.7362], ["Sr", 0.2719, 0.015, 0.4782], ["O", 0.3417, 0.941, 0.8835], ["O", 0.5173, 0.0849, 0.9038], ["Sr", 0.9036, 0.8102, 0.8661], ["Sr", 0.7101, 0.6046, 0.5283], ["O", 0.5732, 0.8863, 0.722], ["O", 0.3397, 0.6797, 0.7348], ["O", 0.0042, 0.3493, 0.7789], ["O", 0.5882, 0.1224, 0.9831], ["Sr", 0.7853, 0.7655, 0.9607], ["Al", 0.4796, 0.1195, 0.9494], ["Al", 0.8697, 0.0592, 0.9171], ["O", 0.2046, 0.3981, 0.6142], ["O", 0.69, 0.1062, 0.7418], ["Al", 0.3277, 0.3038, 0.8558], ["O", 0.1535, 0.719, 0.7745], ["O", 0.1048, 0.776, 0.8972], ["O", 0.3847, 0.3444, 0.8134], ["O", 0.8782, 0.6288, 0.4752], ["O", 0.4895, 0.2591, 0.5228], ["Al", 0.5911, 0.3248, 0.4934], ["O", 0.836, 0.9177, 0.7132], ["O", 0.249, 0.0444, 0.7877], ["O", 0.6038, 0.3863, 0.9246]]}, "definitions": "The barrier for holes is the channel's valence edge less the insulator's, and that for electrons is the insulator's conduction edge less the channel's. By our own rule, the glass's valence edge passes over one filled level for every 20 anions, which in oxides usually puts it 0.2 to 0.7 eV under the highest, and with nitrogen can put it further. Its conduction edge passes over up to as many empty levels that are spread over fewer than ten atoms.", "run_times": ["r²SCAN and HSE06 on the channel's crystal in our DFT code (8 atoms): 52 s on 16 vCPUs (AMD EPYC).", "melt, quench and vibrations of the glass with PET-MAD, 6 runs (115 atoms): 1,566 to 2,793 s each on 4 vCPUs (AMD EPYC).", "r²SCAN relaxation of the glass in our DFT code, 6 runs (115 atoms): 110 to 306 s each on 16 vCPUs (AMD EPYC, Intel Xeon).", "levels of the glass in our DFT code, once with HSE06 and twice with dielectric-dependent PBE0, 6 runs (115 atoms): 234 to 694 s each on 16 vCPUs (AMD EPYC, Intel Xeon).", "melt and quench of the insulator on the channel with PET-MAD, 10 runs (268 atoms): 600 to 1,744 s each on 16 vCPUs (AMD EPYC, Intel Xeon).", "r²SCAN relaxation of the stack in our DFT code, 10 runs (268 atoms): 335 to 1,149 s each on 16 vCPUs (AMD EPYC, Intel Xeon)."]}